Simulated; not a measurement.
{"formula": "SrAu2GeSe2S2", "space_group": "C2", "property": "a calculation that gave no result", "of": {"calculation": "band gap's change with temperature"}, "method": {"name": "the non-adiabatic theory of Allen, Heine and Cardona, with r²SCAN's electrons and harmonic phonons from displaced atoms in a supercell", "program": "VASP 6.6.1, and our DFT code for the ground state and the response to a field"}, "caution": "The crystal's structure or ground state is in some doubt; see the notes after the results.", "structure": {"cell": {"a": 10.358, "b": 7.616, "c": 6.485, "beta": 128.1}, "sites": [["Sr", "2a", 0, 0, 0], ["Au", "2b", 0, 0.3077, 0.5], ["Au", "2b", 0, 0.694, 0.5], ["Ge", "2a", 0, 0.5133, 0], ["Se", "4c", 0.1757, 0.3285, 0.9761], ["S", "4c", 0.1581, 0.6838, 0.3571]], "relaxed_in": "r²SCAN+rVV10", "starting_structure": "a calculated one from the Open Quantum Materials Database"}, "ground_state": {"method": "r²SCAN+rVV10", "program": "our DFT code", "energy_above_hull_meV_per_atom": 55, "magnetic_order": "none"}, "notes_on_the_results": {"notes": ["In r²SCAN it has an imaginary phonon, of 5i meV, away from Γ, so there are no harmonic vibrations to average over. So soft a mode depends on the functional and the meshes, and needn't mean that the crystal distorts. That phonon's wave vector is (0, 0, 0.5), in the reciprocal axes of the cell that is given.", "The vibrations are calculated without rVV10, in the cell that was relaxed with it, so this may come from the calculation and not from the crystal.", "The remaining notes are on the crystal's structure and ground state.", "At its size, the gap in r²SCAN+rVV10 is typically 20 to 40% too narrow, by our tests, and can be under half the real one."]}, "run_times": {"this_calculation": ["Our DFT code, r²SCAN single point (8 atoms, 108 k-points): 15 s on 4 vCPUs (AMD EPYC).", "Our DFT code, r²SCAN DFPT permittivity and Born charges with their ground state (8 atoms, 108 k-points, further k-points of its own for the field's response): 46 s on 16 vCPUs (AMD EPYC).", "The learned potential PET-OMAD, relaxation, and quasi-harmonic phonons in supercells (8-atom unit cell): 2.0 min on 4 vCPUs (AMD EPYC).", "The learned potential PET-MAD, relaxation, and quasi-harmonic phonons in supercells (8-atom unit cell): 3.1 min on 4 vCPUs (AMD EPYC)."]}}